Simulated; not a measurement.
{"formula": "K3Tl3GeBr8", "space_group": "R-3m", "property": "band gap", "method": {"name": "HSE06, without phonons or spin–orbit coupling, but for the values that name the coupling", "program": "dft", "known_error": "In our tests on 150 semiconductors to which it gave 1 to 4 eV, HSE06 missed the measured gap by 0.3 eV on average, and was up to about 1 eV too narrow in ionic ones."}, "notes": ["HSE06's band edges were sought on its k-mesh, at points where the ground state's bands lie at or near their edges, and where its own levels pointed to a narrower gap. So a place that symmetry doesn't fix is usually taken from those bands, and is only rough.", "The change that spin–orbit coupling makes to the gap is from HSE06 made self-consistent with it.", "In our tests on five halides of Tl or Pb, HSE06's gap with the coupling was 0.4 to 1.0 eV narrower than the measured one.", "Coordinates of k are in the reciprocal axes of the conventional cell."], "values": {"band_gap_eV": 3.82, "gap_type": "indirect", "valence_top_at": "near k = (0.24, 0.43, 0.67)", "conduction_bottom_at": "zone-boundary point k = (0.5, 0, 0.5)", "least_direct_gap_eV": 3.86, "least_direct_gap_at": "zone-boundary point k = (0.5, 0, 0.5)", "band_gap_with_spin_orbit_eV": 3.7, "least_direct_gap_with_spin_orbit_eV": 3.73}, "structure": {"cell": {"a": 9.192, "c": 22.713}, "sites": [["K", "9d", 0.5, 0, 0.5], ["Tl", "9e", 0.5, 0, 0], ["Ge", "3b", 0, 0, 0.5], ["Br", "6c", 0, 0, 0.2474], ["Br", "18h", 0.1471, 0.8529, 0.5713]], "relaxed_in": "r²SCAN+rVV10", "starting_structure": "a calculated one from the Alexandria database"}, "ground_state": {"method": "r²SCAN+rVV10", "program": "dft", "energy_above_hull_meV_per_atom": 45, "band_gap_eV": 3.26, "band_gap_with_spin_orbit_eV": 3.14, "magnetic_order": "none"}, "notes_on_the_results": {"notes": ["At their nearest, the two edges' k-points lie 0.30 Å⁻¹ apart."]}, "run_times": {"this_property": ["HSE06 single point with band energies, 2 runs (15 atoms, 2×2×2 k-mesh): 14 s (bands at 1 k-point) and 27 s (bands at 2 k-points) on 16 vCPUs (Intel Xeon).", "HSE06+SOC single point with band energies (15 atoms, 2×2×2 k-mesh, bands at 2 k-points): 1.9 min on 32 vCPUs (Intel Xeon).", "Together these used 70 vCPU-minutes."]}}